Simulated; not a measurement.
{"formula": "La3AgN3", "space_group": "P4/mmm", "property": "orbital make-up of the electronic states", "method": {"name": "r²SCAN, with Löwdin's projections of the states", "program": "our DFT code", "known_error": "In our tests on 61 crystals, our DFT code and VASP agreed within 0.05 eV on a centre and 1 point on a share nine times in ten, but another choice of orbitals often changes a share by 10 to 60% of itself, and typically moves a centre by 0.1 eV, or by 0.3 for an early metal's d and 0.7 for a metal's p."}, "notes": ["Our DFT code projects the states on free atoms' orbitals, made orthogonal by Löwdin's method, and our own script averages over energy, so counts and shares are approximate.", "A shell's centre is the mean energy of the middle 80% of its filled states, over all its element's atoms, and its marks are the means around their 10% and 90% points. Its count includes its share of the bonds, so a formally empty shell has one too.", "What a shell has below the lowest energy that is counted, as in the 2s bands of N, O and F, is left out, so its count can be short.", "Energies are from the Fermi level, and states are counted down to −12 eV. A shell may have gaps between its marks, so its centre is a mean and needn't be a level. Weight in a distant band can pull a mark far out, and the centre too.", "Densities of states are of both spins, and are converged to about 5%, except beside narrow peaks and in dips. Those at the Fermi level are averaged over about 0.1 eV, so beside a steep edge they take in its tail.", "The rest of the states lies in shells that aren't named, such as most elements' outer s, or in no orbital, as between the atoms. Most metals' empty p shells aren't projected on, so their neighbours' counts and shares take in part of that weight.", "The d shell of La is wide enough to take in part of the neighbours' states, so its weight in the filled states and at the Fermi level can be too high.", "The f shell of La is empty in the free atom, so its count is mixed in from other states, and its weight in the filled states and at the Fermi level depends much on the projection."], "structure": {"cell": {"a": 3.763, "c": 9.191}, "sites": [["Ag", "1a", 0, 0, 0], ["La", "1b", 0, 0, 0.5], ["La", "2h", 0.5, 0.5, 0.2231], ["N", "1d", 0.5, 0.5, 0.5], ["N", "2g", 0, 0, 0.2303]], "relaxed_in": "r²SCAN", "starting_structure": "a calculated one from the Alexandria database"}, "values": {"filled_shells": {"Ag 4d": {"electrons_per_atom": 9.5, "centre_eV": -5.8, "lower_mark_eV": -6.2, "upper_mark_eV": -4.4}, "La 5d": {"electrons_per_atom": 1.6, "centre_eV": -2.66, "lower_mark_eV": -4.5, "upper_mark_eV": -0.7}, "La 4f": {"electrons_per_atom": 0.2, "centre_eV": -2.39, "lower_mark_eV": -3.9, "upper_mark_eV": -0.9}, "N 2p": {"electrons_per_atom": 4.0, "centre_eV": -2.72, "lower_mark_eV": -4.5, "upper_mark_eV": -1.8}}, "states_at_the_fermi_level_per_eV_per_atom": 0.32, "mean_states_per_eV_per_atom_in_ranges_from_the_fermi_level": {"−1.5 to 0 eV": 0.1, "−0.3 to 0 eV": 0.26, "0 to 0.3 eV": 0.33, "0 to 1.5 eV": 0.36}, "shares_at_the_fermi_level_percent": {"La 5d": 58, "N 2p": 8, "La 4f": 7, "Ag 4d": 1, "the rest": 26}, "states_at_the_fermi_level_per_eV_per_atom_of_its_element": {"Ag 4d": 0.032, "La 5d": 0.43, "La 4f": 0.05, "N 2p": 0.057}}, "ground_state": {"method": "r²SCAN", "program": "our DFT code", "energy_above_hull_meV_per_atom": 101, "magnetic_order": "none"}, "notes_on_the_results": {"notes": ["Within 1.5 eV of the Fermi level the density of states, per eV and atom and averaged over about 0.1 eV, is highest (0.59) at the upper end of that range. Unaveraged, it is under 0.002, as in a gap or a very light band, from about −1.38 to −1.13 eV."]}, "run_times": {"this_property": ["Our DFT code, r²SCAN single point with density of states (7 atoms, 400 k-points, 2,268-point k-mesh for the density of states): 49 s on 4 vCPUs (Intel Xeon)."]}}